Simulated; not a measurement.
{"formula": "V2O3(SeO3)2", "space_group": "P2_1/c", "property": "point defect", "of": {"defect": "Mn on V's site", "site": ["V", "4e", 0.0385, 0.1688, 0.4253]}, "method": {"name": "HSE06 supercell at one k-point, with the atoms held where r²SCAN+rVV10 left them after a search in PBEsol, and corrected for its size", "program": "VASP 6.6.1, with our DFT code for the band gap and the permittivities, and pydefect 0.10.1 for the correction", "known_error": "Twelve levels of V to Ni in five semiconductors, none an oxide or halide, lay 0.2 eV too near the valence band on average and up to 0.75."}, "notes": ["Charges from +2 to −2 were calculated, in a supercell of 104 atoms whose images lie 9.9 Å apart. There, at one mean-value k-point, away from Γ, VASP relaxed 28 defect structures with PBEsol, and then, with r²SCAN+rVV10, the best at each charge that the defect held. A relaxation stops, often at its first step in the second functional, once it is predicted to gain under 4 meV more in the first or 8 meV in the second, and that gain is counted. One that runs out of steps may have up to 50 meV left. The size correction (after Kumagai and Oba) uses a static permittivity of 5 to 26 by axis. Of two sites it is on the one that is lowest at a charge of +2, by 0.25 eV in PBEsol. Its other charges were started only there, and on another site its levels may differ.", "VASP then ran HSE06 on four of the defect's structures and on the perfect cell, with the atoms held. Those are the states that were stable in r²SCAN or might become so, with any other spin that lay lowest in PBEsol but that neither of the two could hold, and the hybrid hasn't tested any other charge. The valence-band top is the perfect cell's highest level, moved by r²SCAN's step from its k-point to the true top, and the gap of 3.3 eV is HSE06's by our DFT code.", "Where Mn has a partly filled d or f shell, its levels are less sure, since its structures and spins come from semilocal functionals, and a hybrid too can misplace such a shell.", "Only the nearest neighbours are listed, so longer bonds may be left out.", "In such a compound of V, HSE06's gap may be too wide as well as too narrow, and the levels' depths err with it.", "The remaining notes are on the crystal's structure and ground state.", "In our tests on thirteen oxides of pentavalent V, the gap in r²SCAN was from 13% narrower than the measured one to 30% wider, and more often wider."], "caution": "Some of these results are doubtful; see the notes after them.", "structure": {"cell": {"a": 7.046, "b": 7.008, "c": 13.91, "beta": 101.2}, "sites": [["V", "4e", 0.0385, 0.1688, 0.4253], ["V", "4e", 0.388, 0.1286, 0.6313], ["Se", "4e", 0.0435, 0.72, 0.3581], ["Se", "4e", 0.4016, 0.6787, 0.6266], ["O", "4e", 0.0643, 0.537, 0.8412], ["O", "4e", 0.0918, 0.6967, 0.4829], ["O", "4e", 0.1708, 0.1707, 0.8932], ["O", "4e", 0.1864, 0.0618, 0.5305], ["O", "4e", 0.2023, 0.7355, 0.1656], ["O", "4e", 0.2025, 0.1924, 0.1654], ["O", "4e", 0.4672, 0.0974, 0.766], ["O", "4e", 0.4717, 0.7281, 0.4073], ["O", "4e", 0.4924, 0.1029, 0.3867]], "relaxed_in": "r²SCAN+rVV10", "starting_structure": "a calculated one from the Materials Project"}, "values": {"host_band_gap_eV": 3.3, "stable_charges": [1, 0, -1], "further_charges_may_be_stable": true, "transition_levels": [{"charges": "+1/0", "above_valence_band_eV": 0.21, "below_conduction_band_eV": 3.1}, {"charges": "0/-1", "above_valence_band_eV": 1.67, "below_conduction_band_eV": 1.63}]}, "ground_state": {"method": "r²SCAN+rVV10", "program": "our DFT code", "energy_above_hull_meV_per_atom": 0, "magnetic_order": "none"}, "notes_on_the_results": {"notes": ["The study in r²SCAN has these doubts. At a charge of +2, but for the move of the valence-band top to HSE06's, holes are bound hardly more deeply than in the perfect crystal, if at all, and may lie on the host. So that charge isn't counted. Whether a charge more positive than +1 is stable isn't known, since that turns on an energy that this method can't give. The hybrid ran only on its structures, so a level beside a charge of +2 isn't settled here either.", "As the Fermi level rises through the gap, the defect's charge goes from +1 to 0, then −1. (+1/0) lies 0.21 eV above the valence-band top and 3.10 eV below the conduction-band bottom. (0/−1) lies 1.67 eV above the valence-band top and 1.63 eV below the conduction-band bottom.", "Counting from the valence-band top, the study from r²SCAN+rVV10's energies, in the same gap, has (+2/+1) at 0.04 eV; (+1/0) at 0.95 eV; (0/−1) at 1.81 eV. Not all of that study's levels are settled.", "At a charge of +1, with one unpaired electron and 65% of the atoms' spin on one Mn, it has 5 O at 1.56 to 1.87 Å, where V had 5 O at 1.58 to 1.97 Å. At a charge of 0, with two unpaired electrons and 80% of the atoms' spin on one Mn, it has 5 O at 1.62 to 1.93 Å, where V had 5 O at 1.58 to 1.97 Å. At a charge of −1, with three unpaired electrons and 96% of the atoms' spin on one Mn, it has 6 O at 1.85 to 1.98 Å, where V had 5 O at 1.58 to 1.97 Å, and lies 0.4 Å off the site, and one Se atom has moved 0.7 Å towards the defect's site.", "At a charge of 0, HSE06 leaves a force of 2.5 eV/Å, net of any in the perfect cell, on an atom, so that state might gain up to some tenths of an eV by relaxing.", "The remaining notes are on the crystal's structure and ground state.", "Learned potentials relaxed some other structures of this formula and put them higher, and DFT didn't calculate them, so one may still be lower."]}, "run_times": {"this_property": ["Our DFT code, r²SCAN single point, 2 runs (52 atoms): 10 s (18 k-points) and 24 s (72 k-points) on 16 vCPUs (AMD EPYC).", "Our DFT code, r²SCAN single point with band energies, 3 runs (52 atoms): from 13 s (18 k-points, bands at 5 k-points) to 37 s (18 k-points, bands at 66 k-points) on 16 vCPUs (AMD EPYC), summing to 64 s.", "Our DFT code, HSE06 single point (52 atoms, 18 k-points): 4.8 min on 32 vCPUs (AMD EPYC).", "Our DFT code, r²SCAN DFPT Γ-point phonons, permittivity and Born charges with their ground state (52 atoms, 24 k-points, further k-points of its own for the field's response): 5.8 min on 16 vCPUs (AMD EPYC).", "pydefect, finite-size charge corrections, 27 runs: 2 to 4 s each on 4 vCPUs (AMD EPYC), summing to 86 s.", "Its runs, timed or not, include those on the perfect crystal, and the semilocal search for the defect's structures."]}}